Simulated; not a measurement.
{"formula": "KGd(BH4)4", "space_group": "P2_1/c", "property": "magnetic ground state among collinear orders", "method": {"name": "r²SCAN", "program": "dft", "known_error": "On compounds whose moments are Gd's in our tests, it told rightly whether a magnet has a net moment or is an antiferromagnet in 74 of 88, and gave a net moment to 14 of the 68 antiferromagnets. Its competing phases and elements may have used any of our builds. Put on one zero, their energies agreed within 0.13 meV per atom in nine of ten, but about one magnetic run in fifty ended in another state."}, "notes": ["The moments are spins alone, and a site's is that within a sphere whose radius is about 0.4 of its atom's shortest bond.", "The gap in r²SCAN is typically 20 to 30% too narrow, by our tests."], "caution": "Some of these results are doubtful; see the notes after them.", "values": {"magnetic_order": "ferromagnetic", "kind_of_order_is_decided_in_this_method": false, "net_moment_μB_per_formula_unit": 7.0, "magnetisation_T": 0.37, "site_moments_μB": {"Gd": 6.87}, "list_of_orders": [{"order": "spins opposed in none of the Gd–Gd pairs at 5.37 Å, none at 6.86 Å and all at 8.51 Å", "energy_meV_per_magnetic_atom": 0.0}, {"order": "parallel spins", "energy_meV_per_magnetic_atom": 0}, {"order": "spins opposed in half of the Gd–Gd pairs at 5.37 Å, none at 6.86 Å and half at 8.51 Å", "energy_meV_per_magnetic_atom": 0.0}, {"order": "spins opposed in half of the Gd–Gd pairs at 5.37 Å, all at 6.86 Å and half at 8.51 Å", "energy_meV_per_magnetic_atom": 0.0}, {"order": "spins opposed in all of the Gd–Gd pairs at 5.37 Å, none at 6.86 Å and none at 8.51 Å", "energy_meV_per_magnetic_atom": 0.1}]}, "structure": {"cell": {"a": 8.562, "b": 6.861, "c": 8.269, "beta": 114.83}, "sites": [["K", "2a", 0, 0, 0], ["Gd", "2d", 0.5, 0, 0.5], ["B", "4e", 0.2232, 0.1943, 0.3591], ["B", "4e", 0.3333, 0.7085, 0.2451], ["H", "4e", 0.0917, 0.2828, 0.2808], ["H", "4e", 0.196, 0.4794, 0.8753], ["H", "4e", 0.182, 0.6848, 0.1553], ["H", "4e", 0.3103, 0.2557, 0.5092], ["H", "4e", 0.3139, 0.2027, 0.2769], ["H", "4e", 0.3648, 0.6972, 0.4046], ["H", "4e", 0.3831, 0.6344, 0.7125], ["H", "4e", 0.4181, 0.5764, 0.2219]], "relaxed_in": "r²SCAN", "starting_structure": "a calculated one from the Open Quantum Materials Database"}, "ground_state": {"method": "r²SCAN", "program": "dft", "energy_above_hull_meV_per_atom": 13}, "notes_on_the_results": {"notes": ["By their coarse meshes of k-points, the list's energies can be several meV off.", "The lowest orders that were compared lie within 1 meV per magnetic atom of each other, so in this method the crystal would order only below about 10 K, if at all, unless other pairs of spins couple more strongly.", "The crystal's relaxation moved far from the starting structure.", "The magnetic order is undecided, since the lowest states are too close to rank with confidence. One of them has opposed spins and no net moment, and the values are for another.", "This is the lowest state found from 11 collinear starts. The list's distances and energies, per Gd, are from rougher runs with fewer k-points, on the structure relaxed from parallel spins. The gap depends on the order: in r²SCAN and on the same k-points, another state, with opposed spins and no net moment, has a gap that is 0.11 eV wider. The list leaves out further states, from +0.1 up."]}}